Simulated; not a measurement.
{"reaction": "AsCl2(SMe) → AsCl2 + SMe", "what": "Loss of SMe from dichloro(methanethiolato)arsine as a radical, in the gas", "ligands": {"SMe": "methanethiolato"}, "about": "Each species is calculated as one uncharged molecule in vacuum, in its lowest form found, whatever its form in a real solid, liquid or vapour. Molecules are chosen to fill series, and some have never been made.", "series": ["Loss of SMe from MCl2(SMe) as a radical, in the gas", "Loss of X from AsCl2X as a radical, in the gas", "Loss of SMe from As(SMe)Z2 as a radical, in the gas"], "method": {"program": "The DFT code, in Gaussian basis sets, with all electrons and scalar relativity (X2C).", "structures": "Shapes, conformers and spins were searched with the learned potential OrbMol-v2. The lowest few of each spin were then relaxed in PBE0-D3(BJ), which also gave the harmonic vibrations. That used x2c-TZVPPall on C and H, and the energies' basis on other atoms.", "energies": "Single points on those structures, each with a search for lower electronic states, in x2c-TZVPPall (quadruple zeta from K on) with added diffuse functions, and with no counterpoise correction. Open shells are unrestricted, and so is a singlet where that lowers it. Each species has the spin that is lowest in ωB97M-V, which is the main method. ωB97M(2) is a double hybrid.", "CCSD(T)": "On restricted Hartree–Fock orbitals, in x2c-TZVPPall, plus MP2's change on going to x2c-QZVPPall with added diffuse functions. Hf to Hg instead have cc-pwCVTZ-PP and cc-pwCVQZ-PP, with core potentials. The valence is correlated, with any shells just under it, and the rest is frozen. It isn't extrapolated to a complete basis.", "thermal_terms": "An ideal gas at 1 bar, of rigid rotors with PBE0-D3(BJ)'s unscaled harmonic vibrations. The entropy of modes under about 100 cm⁻¹ is damped by Grimme's formula. Only one conformer counts, so entropies and free energies of floppy molecules are rough. All the methods share these terms, and the spin–orbit shift.", "charges_and_bond_orders": "Intrinsic charges and spin populations come from the DFT code's own form of intrinsic atomic orbitals, and bond orders are Wiberg–Mayer indices in similar orbitals.", "spin_orbit_coupling": "Only degenerate radicals' first-order lowering is counted, from their PBE0 orbitals, or for a free atom from the DFT code's built-in PBE atom."}, "check_against_measurements": "This reaction counts as unchecked, as the check had too few cases like it. On 36 measured main-group bond enthalpies (nearly all to H, halogens or alkyls, and none of them to Ga or In), ωB97M-V is off by a mean of 10 kJ/mol (3.1%), and passes the marks that were set beforehand.", "check_of_the_search": "Of 139 random reactions that were searched again, with 2.5 times the effort and other random starts, 0 of 263 species and 2 of 32 saddles came out over 4 kJ/mol lower. The largest fall in a barrier was 41 kJ/mol (13%). The reaction enthalpies moved by a mean of 0.1 kJ/mol (0.04%). That leaves out 1 whose repeat hadn't ended.", "products_less_reactants": {"enthalpy_at_298_K_kJ_per_mol": {"ωB97M-V": 236.9, "PBE0-D3(BJ)": 239.6, "r²SCAN-D4": 234.2, "ωB97M(2)": 244.5, "CCSD(T)": 238.3}, "agreement": "The 5 values agree on its sign. They span 10 kJ/mol, or 4% of ωB97M-V's.", "its_parts_kJ_per_mol": {"ωB97M-V electronic energy": 248.6, "spin–orbit shift": -2.2, "PBE0-D3(BJ) zero-point energy": -11.0, "heating to 298 K": 1.5}, "PBE0-D3(BJ)_entropy_at_298_K_J_per_mol_K": 168, "ωB97M-V_Gibbs_energy_at_1_bar_kJ_per_mol": {"298 K": 187, "500 K": 152, "700 K": 117}, "D3(BJ)_dispersion's_part_of_PBE0's_value_kJ_per_mol": 13.8}, "the_broken_bond_in_PBE0-D3(BJ)": {"ligand": "SMe", "distances_Å": {"As–S": 2.209}, "bond_order": 1.05, "relaxed_force_constant_N_per_m": 202, "ligand's_intrinsic_charge_e": -0.07, "ligand's_Bader_charge_e": -0.22, "electronic_energy_to_part_the_unrelaxed_fragments_kJ_per_mol": 254, "their_relaxation_afterwards_kJ_per_mol": {"the rest": -2, "the ligand": -1}}, "ceilings_on_the_rate": {"method": "A rough ceiling, as no path was searched: the equilibrium constant, times the rate at which the two products would rejoin if every collision of hard spheres 5 Å across did so, and at most kT/h. A barrier to rejoining, a change of spin or the need to line up makes the real rate lower, perhaps by powers of ten. It's the forward rate alone, in the high-pressure limit, so a small molecule at a reactor's pressure can be far slower, and a surface far faster. The rates aren't checked against measurements, and an error of 10 kJ/mol changes one 8-fold at 300 °C. The methods share their entropies, whose error can be tenfold too, and isn't in the spread.", "200 °C": {"log10_of_the_rate_per_s": {"ωB97M-V": -7.5, "PBE0-D3(BJ)": -7.8, "r²SCAN-D4": -7.2, "ωB97M(2)": -8.3, "CCSD(T)": -7.6}, "spread_across_methods_in_powers_of_ten": 1.1, "in_ωB97M-V": {"set_by": "the products' parting", "ΔH_kJ_per_mol": 235, "log10_of_the_prefactor_of_exp(−ΔH/RT)_per_s": 18.5}}, "300 °C": {"log10_of_the_rate_per_s": {"ωB97M-V": -2.9, "PBE0-D3(BJ)": -3.2, "r²SCAN-D4": -2.7, "ωB97M(2)": -3.6, "CCSD(T)": -3.1}, "spread_across_methods_in_powers_of_ten": 0.9, "in_ωB97M-V": {"set_by": "the products' parting", "ΔH_kJ_per_mol": 234, "log10_of_the_prefactor_of_exp(−ΔH/RT)_per_s": 18.4}}, "400 °C": {"log10_of_the_rate_per_s": {"ωB97M-V": 0.3, "PBE0-D3(BJ)": 0.0, "r²SCAN-D4": 0.5, "ωB97M(2)": -0.3, "CCSD(T)": 0.1}, "spread_across_methods_in_powers_of_ten": 0.8, "in_ωB97M-V": {"set_by": "the products' parting", "ΔH_kJ_per_mol": 233, "log10_of_the_prefactor_of_exp(−ΔH/RT)_per_s": 18.4}}}, "species": [{"species": "AsCl2(SMe)", "name": "dichloro(methanethiolato)arsine", "formula": "CH3AsCl2S", "spin": "singlet", "starts_relaxed": {"by the learned potential": 24, "by DFT, until clearly higher": 3}, "in_PBE0-D3(BJ)": {"bonds_to_the_centre": [{"ligand": "Cl", "count": 2, "distances_Å": {"As–Cl": 2.19}, "bond_order": 0.87, "relaxed_force_constant_N_per_m": 205, "ligand's_intrinsic_charge_e": -0.3}, {"ligand": "SMe", "count": 1, "distances_Å": {"As–S": 2.209}, "bond_order": 1.05, "relaxed_force_constant_N_per_m": 202, "ligand's_intrinsic_charge_e": -0.07}], "angles_degrees": {"Cl–As–Cl": [97], "Cl–As–S": [101]}, "centre's_charge_e": {"intrinsic": 0.67, "Bader": 1.19}, "dipole_moment_D": 1.32, "highest_filled_level_eV": -7.55, "orbital_gap_eV": 5.67, "zero_point_energy_kJ_per_mol": 110.2, "entropy_at_298_K_J_per_mol_K": 377, "strongest_harmonic_infrared_bands_[cm⁻¹,km/mol]": [[372, 78], [384, 58], [398, 18], [971, 14], [1472, 11]], "atoms_Å": "As 0.000 0.000 0.000; Cl -0.057 -0.817 2.031; Cl -0.115 2.117 0.549; C 2.971 0.541 0.965; S 2.151 -0.193 -0.466; H 2.721 -0.011 1.868; H 2.691 1.587 1.064; H 4.040 0.463 0.770"}}, {"species": "AsCl2", "name": "arsenic dichloride", "formula": "AsCl2", "spin": "doublet", "⟨S²⟩_in_ωB97M-V": 0.753, "starts_relaxed": {"by the learned potential": 8, "by DFT, until clearly higher": 3}, "in_PBE0-D3(BJ)": {"bonds_to_the_centre": [{"ligand": "Cl", "count": 2, "distances_Å": {"As–Cl": 2.158}, "bond_order": 1.02, "relaxed_force_constant_N_per_m": 240, "ligand's_intrinsic_charge_e": -0.25}], "angles_degrees": {"Cl–As–Cl": [101]}, "centre's_charge_e": {"intrinsic": 0.51, "Bader": 0.94}, "centre's_intrinsic_spin_population": 0.87, "dipole_moment_D": 1.55, "highest_filled_level_eV": -6.62, "orbital_gap_eV": 3.27, "zero_point_energy_kJ_per_mol": 5.9, "entropy_at_298_K_J_per_mol_K": 300, "strongest_harmonic_infrared_bands_[cm⁻¹,km/mol]": [[161, 1], [402, 94], [425, 27]], "atoms_Å": "As 0.000 0.000 0.000; Cl -0.636 -0.340 2.035; Cl 1.791 -1.202 -0.069"}}, {"species": "SMe", "name": "methanethiyl radical", "formula": "CH3S", "smiles": "C[S]", "spin": "doublet", "⟨S²⟩_in_ωB97M-V": 0.753}], "run_times": ["search over shapes, conformers and spins, with the learned potential OrbMol-v2, 3 runs (3 to 8 atoms): 11 to 33 s each on 4 vCPUs (AMD EPYC, Intel Xeon).", "PBE0-D3(BJ) relaxations and vibrations, in the DFT code, 3 runs (3 to 8 atoms): 32 to 269 s each on 4 vCPUs (AMD EPYC).", "single points in four functionals, with PBE0's charges and bond orders, in the DFT code, 3 runs (3 to 8 atoms): 24 to 86 s each on 4 vCPUs (AMD EPYC).", "CCSD(T) in a triple-zeta basis, and MP2 in a quadruple-zeta one, in the DFT code (8 atoms): 33 s on 16 vCPUs (AMD EPYC).", "CCSD(T) in a triple-zeta basis, and MP2 in a quadruple-zeta one, in the DFT code, 2 runs (3 to 5 atoms): 15 to 23 s each on 4 vCPUs (AMD EPYC).", "PBE0-D3(BJ) single points of the two unrelaxed fragments, in the DFT code (3 atoms): 9 s on 4 vCPUs (AMD EPYC)."]}